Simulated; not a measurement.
{"formula": "Ag2Hf(BO3)2", "space_group": "C2/m", "property": "electric field gradients and quadrupole couplings", "method": {"name": "r²SCAN", "program": "our DFT code", "known_error": "In our tests on 74 crystals, 83 quadrupole couplings of various elements lay typically 10% from the measured ones, and within 25% four times in five, though small ones can be far off."}, "notes": ["The gradients are for atoms at rest. Vzz is the tensor's principal value of largest size. A coupling is the size of eQVzz/h, for the isotope's tabulated quadrupole moment Q (Stone, IAEA, INDC(NDS)-0833, 2021). A site's number counts its element's sites in the structure's order.", "Spin–orbit coupling is left out, which can move the gradients at and beside Hf. In our tests it moved some heavy elements' by next to nothing, and Bi's in Bi₂Se₃ by over half.", "The remaining notes are on the crystal's structure and ground state.", "r²SCAN puts Cu's and Ag's filled d levels too high, so such a compound's gap is typically 0.8 to 1.5 eV too narrow, and can close."], "caution": "Some of these results are doubtful; see the notes after them.", "structure": {"cell": {"a": 9.038, "b": 5.243, "c": 6.574, "beta": 123.99}, "sites": [["Ag", "4i", 0.1891, 0, 0.6345], ["Hf", "2a", 0, 0, 0], ["B", "4i", 0.4357, 0, 0.2233], ["O", "4i", 0.2727, 0, 0.1878], ["O", "8j", 0.0218, 0.2746, 0.2434]], "relaxed_in": "r²SCAN", "starting_structure": "a calculated one from the Alexandria database"}, "values": {"sites": {"Ag": {"Vzz_1e21_V_per_m2": 4.55, "asymmetry": 0.38}, "Hf": {"Vzz_1e21_V_per_m2": -7.04, "asymmetry": 0.03, "isotope": "177Hf", "quadrupole_coupling_size_MHz": 573, "highest_NQR_line_MHz": 123}, "B": {"Vzz_1e21_V_per_m2": 2.71, "asymmetry": 0.08, "Vzz_axis": "at 90° to its shortest bond (to O)", "isotope": "11B", "quadrupole_coupling_size_MHz": 2.66, "highest_NQR_line_MHz": 1.33}, "O1": {"Vzz_1e21_V_per_m2": 5.49, "asymmetry": 0.91, "isotope": "17O", "quadrupole_coupling_size_MHz": 3.4, "highest_NQR_line_MHz": 0.912}, "O2": {"Vzz_1e21_V_per_m2": -5.29, "asymmetry": 0.94, "isotope": "17O", "quadrupole_coupling_size_MHz": 3.27, "highest_NQR_line_MHz": 0.875}}}, "ground_state": {"method": "r²SCAN", "program": "our DFT code", "energy_above_hull_meV_per_atom": 41, "magnetic_order": "none"}, "repeats": [{"of": "a calculation of field gradients", "report": ["Electric field gradients at B, by VASP in r²SCAN, for the crystal at rest. Vzz is the tensor's principal value of largest size, in 10²¹ V/m², and η its asymmetry. C_Q is the size of eQVzz/h, for ¹¹B, which has spin 3/2 and Q = +40.59 mb. Every atom is held where it was in our DFT code's calculation of the field gradients.", "B: Vzz = +3.47 at 90° to its shortest bond (to O) and η = 0.09, so ¹¹B has C_Q = 3.41 MHz and its NQR line at 1.70 MHz.", "Vzz at other sites: Ag +4.26, Hf −6.76, O1 +5.46 (with η = 0.91, so of unsure sign), O2 −5.28 (with η = 0.94, so of unsure sign).", "Spin–orbit coupling is left out, which can move the gradients at and beside Hf.", "In our tests in r²SCAN, gradients of over 10²¹ V/m² differed between the two codes by 2.5% in the median, and by 14% or more at one site in ten.", "The number of sites follows from the structure, which the repeat holds, so it isn't checked."]}], "notes_on_the_results": {"notes": ["By Löwdin's projections, B's p orbital along the axis of Vzz holds 0.54 electrons, and the two across it 0.64 each on average. These counts move charge from anions to cations, so they compare only between sites with like neighbours, and to about 0.03 electron. In our tests an imbalance of under 0.2 electron followed the gradient poorly.", "Where the asymmetry is near 1, Vzz's sign and axis say little."]}, "run_times": {"this_property": ["Our DFT code, r²SCAN single point with electric field gradients (11 atoms, 294 k-points): 15 s on 4 vCPUs (AMD EPYC).", "Our DFT code, r²SCAN single point (11 atoms, 294 k-points): 17 s on 4 vCPUs (AMD EPYC).", "Together these used 2.1 vCPU-minutes."]}}